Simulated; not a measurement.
{"material": "monolayer phosphorene on Au(111)", "family": "contacts to monolayer semiconductors", "design": {"channel": "phosphorene", "contact": "Au", "face": null}, "system": "monolayer phosphorene on Au(111)", "channel": "phosphorene", "contact": "Au", "contact_structure": "fcc", "contact_face": "(111)", "method": "One unstrained sheet on a slab of the contact, relaxed in r²SCAN+rVV10 by our DFT code, with 0.1 eV of Gaussian smearing, from a structure that the learned potential PET-MAD had chosen and relaxed. The free sheet's HSE06 band edges, with spin–orbit shifts from r²SCAN in VASP, are placed by the electrostatic potential at the sheet's innermost atoms. The values are the cells' weighted mean.", "check_against_measurements": {"summary": "Against published spectra of 18 monolayers on clean conductors (such as those of Bruix et al.), hole barriers were 0.20 eV off (root mean square, and 0.64 at worst), and the change from one channel to another 0.13 eV off, while three monolayer transistors' electron barriers (Xing et al. and Liu et al.) were 0.16 to 0.63 eV under the calculated ones. The change from one contact to another is much less sure: in those spectra it was 0.23 eV off, no better than predicting no change (0.20), and in devices, mostly of thicker flakes that were calculated as one sheet, it was 0.34 eV off against 0.42, a gain that rests on one laboratory's series, with only 5 of 14 large calculated changes measured at half their size or more. One more measured contact gave no result, as its relaxation didn't settle. A later comparison, with one spectrum each of MoSSe, WSSe, PtTe₂, phosphorene, arsenene and PbI₂ (such as that of Sakano et al.), was worse: their hole barriers were 0.38 eV off (0.73 for phosphorene), and a change of channel 0.41 eV, against 0.73 for predicting none. Beyond those, only the dichalcogenides of Mo and W, PtSe₂, InSe and GaSe were compared. The other properties, the metallic compounds and most of the other contacts weren't.", "properties": {"electron barrier": {"bar": "missed, with an error of 0.23 eV in a change of contact in spectra, against 0.20 for predicting no change, though it met the bar in devices and, over all the spectra, for a change of channel", "least_change_taken_as_resolved": "0.45 eV"}, "hole barrier": {"bar": "missed, with an error of 0.23 eV in a change of contact in spectra, against 0.20 for predicting no change, though it met the bar in devices and, over all the spectra, for a change of channel", "least_change_taken_as_resolved": "0.45 eV"}}, "failed": {"a barrier's change between two contacts, against spectra": "an error in a change of 0.23 eV, against a bar of 0.40 and 0.20 for predicting no change, though it beat that against devices"}}, "limits": "This is an ideal, clean and static contact to an undoped sheet, unlike a metal that is evaporated straight onto one. The free sheet's edges are moved rigidly, which leaves out the contact's screening of the gap and the mixing of their states. Barriers read from transistors can be far lower. Only pure Fe, Co and Ni have spin, and no charge density wave is looked for, though a contact's free top layer can relax into one. The sheet can shift one thin slab's work function by up to about 0.3 eV.", "caution": "Some of these results are doubtful; see the notes after them.", "definitions": "The electron barrier is the sheet's conduction edge less the Fermi level, and the hole barrier the Fermi level less its valence edge. The spacing is between the two facing planes of atoms. The work of separation parts the two without letting either relax.", "free_sheet": {"structure": "black phosphorus", "lattice_A": [3.287, 4.587], "ionisation_energy_eV": 5.432, "electron_affinity_eV": 3.915}, "values": {"electron_barrier_eV": 0.592, "hole_barrier_eV": 0.926, "work_function_of_slab_underside_eV": 5.268, "vacuum_level_change_on_adding_sheet_eV": -0.531, "rigid_work_of_separation_J_per_m2": 0.895, "spacing_between_outer_planes_A": 2.636}, "cells": [{"contact_thickness": "4 planes", "contact_strains": [0.0376, -0.0419], "area_A2": 180.89, "weight": 0.5, "values": {"electron_barrier_eV": 0.597, "hole_barrier_eV": 0.92, "work_function_of_slab_underside_eV": 5.281, "vacuum_level_change_on_adding_sheet_eV": -0.535, "rigid_work_of_separation_J_per_m2": 0.897, "spacing_between_outer_planes_A": 2.632}, "largest_force_eV_per_A": 0.033, "structure_from_learned_potential": {"cell_A": [[0.0, 13.76, 0.0], [-13.147, -4.587, 0.0], [0.0, 0.0, 26.14]], "symbols": ["P", "P", "P", "P", "P", "P", "P", "P", "P", "P", "P", "P", "P", "P", "P", "P", "P", "P", "P", "P", "P", "P", "P", "P", "P", "P", "P", "P", "P", "P", "P", "P", "P", "P", "P", "P", "P", "P", "P", "P", "P", "P", "P", "P", "P", "P", "P", "P", "Au", "Au", "Au", "Au", "Au", "Au", "Au", "Au", "Au", "Au", "Au", "Au", "Au", "Au", "Au", "Au", "Au", "Au", "Au", "Au", "Au", "Au", "Au", "Au", "Au", "Au", "Au", "Au", "Au", "Au", "Au", "Au", "Au", "Au", "Au", "Au", "Au", "Au", "Au", "Au", "Au", "Au", "Au", "Au", "Au", "Au", "Au", "Au", "Au", "Au", "Au", "Au", "Au", "Au", "Au", "Au", "Au", "Au", "Au", "Au", "Au", "Au", "Au", "Au", "Au", "Au", "Au", "Au", "Au", "Au", "Au", "Au", "Au", "Au", "Au", "Au", "Au", "Au", "Au", "Au", "Au", "Au", "Au", "Au", "Au", "Au", "Au", "Au", "Au", "Au", "Au", "Au", "Au", "Au", "Au", "Au", "Au", "Au", "Au", "Au"], "positions_A": [[-18.323, 7.0, 19.023], [-16.63, 8.414, 19.056], [-16.62, 9.125, 16.91], [-18.292, 10.594, 16.804], [-18.336, 11.403, 18.979], [-16.74, 12.898, 18.977], [-16.74, 13.746, 16.855], [-18.4, 15.202, 16.867], [-18.312, 16.119, 18.958], [-16.695, 17.584, 18.896], [-16.634, 18.569, 16.789], [-18.312, 20.009, 16.896], [-14.971, 6.955, 19.118], [-13.346, 8.434, 18.973], [-13.347, 9.289, 16.846], [-15.049, 10.697, 16.852], [-15.069, 11.476, 18.996], [-13.433, 12.946, 19.14], [-13.469, 13.654, 16.997], [-15.06, 15.201, 16.874], [-15.094, 16.109, 18.969], [-13.4, 17.501, 18.965], [-13.41, 18.393, 16.874], [-14.948, 19.979, 16.978], [-11.707, 6.981, 18.959], [-10.05, 8.403, 18.939], [-10.104, 9.304, 16.815], [-11.739, 10.805, 16.988], [-11.754, 11.494, 19.133], [-10.092, 12.94, 18.997], [-10.122, 13.697, 16.86], [-11.819, 15.114, 16.829], [-11.796, 16.016, 18.96], [-10.17, 17.484, 19.094], [-10.139, 18.266, 16.97], [-11.698, 19.828, 16.871], [-8.44, 6.935, 18.949], [-6.804, 8.386, 18.937], [-6.731, 9.259, 16.832], [-8.4, 10.718, 16.812], [-8.422, 11.516, 18.971], [-6.839, 13.022, 18.964], [-6.885, 13.813, 16.792], [-8.558, 15.278, 16.876], [-8.53, 16.015, 19.028], [-6.843, 17.432, 19.062], [-6.839, 18.235, 16.962], [-8.477, 19.721, 16.851], [-0.743, 10.802, 14.273], [-3.278, 9.705, 14.272], [-0.938, 7.929, 14.389], [-5.973, 8.88, 14.34], [-3.53, 6.911, 14.274], [-1.349, 4.942, 14.248], [-8.573, 7.956, 14.304], [-6.178, 6.106, 14.298], [-3.989, 4.073, 14.366], [-2.019, 2.009, 14.35], [-0.109, -0.175, 14.338], [-11.208, 6.966, 14.469], [-8.854, 5.158, 14.26], [-6.693, 3.322, 14.385], [-4.76, 1.271, 14.267], [-2.83, -0.874, 14.353], [-11.419, 4.149, 14.248], [-9.201, 2.186, 14.363], [-7.238, 0.03, 14.264], [-5.322, -2.061, 14.389], [-11.943, 1.402, 14.319], [-9.98, -0.679, 14.364], [-8.062, -2.785, 14.306], [-12.525, -1.733, 14.295], [-10.629, -3.859, 14.252], [-12.621, 7.522, 11.9], [-2.104, 11.191, 11.9], [0.0, 9.173, 11.9], [-4.733, 10.274, 11.9], [-2.629, 8.256, 11.9], [-0.526, 6.238, 11.9], [-7.362, 9.356, 11.9], [-5.259, 7.338, 11.9], [-3.155, 5.32, 11.9], [-1.052, 3.302, 11.9], [-12.095, -3.302, 11.9], [-9.991, 8.439, 11.9], [-7.888, 6.421, 11.9], [-5.784, 4.403, 11.9], [-3.681, 2.385, 11.9], [-1.578, 0.367, 11.9], [-10.517, 5.504, 11.9], [-8.414, 3.486, 11.9], [-6.31, 1.468, 11.9], [-4.207, -0.55, 11.9], [-11.043, 2.568, 11.9], [-8.94, 0.55, 11.9], [-6.836, -1.468, 11.9], [-11.569, -0.367, 11.9], [-9.466, -2.385, 11.9], [-11.569, 8.806, 9.474], [-1.052, 12.475, 9.474], [-12.095, 5.871, 9.474], [-3.681, 11.558, 9.474], [-1.578, 9.54, 9.474], [-12.621, 2.935, 9.474], [-6.31, 10.641, 9.474], [-4.207, 8.623, 9.474], [-2.104, 6.605, 9.474], [-13.147, 0.0, 9.474], [-11.043, -2.018, 9.474], [-8.94, 9.724, 9.474], [-6.836, 7.705, 9.474], [-4.733, 5.687, 9.474], [-2.629, 3.669, 9.474], [-0.526, 1.651, 9.474], [-9.466, 6.788, 9.474], [-7.362, 4.77, 9.474], [-5.259, 2.752, 9.474], [-3.155, 0.734, 9.474], [-9.991, 3.853, 9.474], [-7.888, 1.835, 9.474], [-5.784, -0.184, 9.474], [-10.517, 0.917, 9.474], [-8.414, -1.101, 9.474], [-10.517, -3.669, 7.0], [0.0, 0.0, 7.0], [-11.043, 7.155, 7.0], [-2.629, -0.917, 7.0], [-0.526, 10.824, 7.0], [-11.569, 4.22, 7.0], [-5.259, -1.835, 7.0], [-3.155, 9.907, 7.0], [-1.052, 7.889, 7.0], [-12.095, 1.284, 7.0], [-9.991, -0.734, 7.0], [-7.888, -2.752, 7.0], [-5.784, 8.99, 7.0], [-3.681, 6.972, 7.0], [-1.578, 4.954, 7.0], [-12.621, -1.651, 7.0], [-8.414, 8.072, 7.0], [-6.31, 6.054, 7.0], [-4.207, 4.036, 7.0], [-2.104, 2.018, 7.0], [-8.94, 5.137, 7.0], [-6.836, 3.119, 7.0], [-4.733, 1.101, 7.0], [-9.466, 2.202, 7.0], [-7.362, 0.184, 7.0]]}, "structure_after_dft": {"cell_A": [[0.0, 13.76, 0.0], [-13.147, -4.587, 0.0], [0.0, 0.0, 26.14]], "symbols": ["P", "P", "P", "P", "P", "P", "P", "P", "P", "P", "P", "P", "P", "P", "P", "P", "P", "P", "P", "P", "P", "P", "P", "P", "P", "P", "P", "P", "P", "P", "P", "P", "P", "P", "P", "P", "P", "P", "P", "P", "P", "P", "P", "P", "P", "P", "P", "P", "Au", "Au", "Au", "Au", "Au", "Au", "Au", "Au", "Au", "Au", "Au", "Au", "Au", "Au", "Au", "Au", "Au", "Au", "Au", "Au", "Au", "Au", "Au", "Au", "Au", "Au", "Au", "Au", "Au", "Au", "Au", "Au", "Au", "Au", "Au", "Au", "Au", "Au", "Au", "Au", "Au", "Au", "Au", "Au", "Au", "Au", "Au", "Au", "Au", "Au", "Au", "Au", "Au", "Au", "Au", "Au", "Au", "Au", "Au", "Au", "Au", "Au", "Au", "Au", "Au", "Au", "Au", "Au", "Au", "Au", "Au", "Au", "Au", "Au", "Au", "Au", "Au", "Au", "Au", "Au", "Au", "Au", "Au", "Au", "Au", "Au", "Au", "Au", "Au", "Au", "Au", "Au", "Au", "Au", "Au", "Au", "Au", "Au", "Au", "Au"], "positions_A": [[-18.325, 6.991, 19.046], [-16.64, 8.423, 19.067], [-16.632, 9.112, 16.896], [-18.298, 10.598, 16.811], [-18.341, 11.384, 19.026], [-16.744, 12.886, 19.048], [-16.75, 13.7, 16.876], [-18.409, 15.179, 16.873], [-18.326, 16.105, 18.98], [-16.705, 17.577, 18.949], [-16.642, 18.545, 16.805], [-18.309, 20.024, 16.884], [-14.974, 6.966, 19.114], [-13.35, 8.45, 19.004], [-13.355, 9.271, 16.825], [-15.063, 10.706, 16.836], [-15.078, 11.451, 19.034], [-13.447, 12.931, 19.134], [-13.487, 13.668, 16.978], [-15.092, 15.196, 16.903], [-15.107, 16.087, 19.019], [-13.406, 17.486, 19.042], [-13.396, 18.366, 16.924], [-14.941, 19.95, 16.97], [-11.713, 6.987, 19.014], [-10.062, 8.428, 18.964], [-10.105, 9.312, 16.805], [-11.747, 10.808, 16.946], [-11.758, 11.487, 19.113], [-10.096, 12.941, 19.032], [-10.126, 13.676, 16.854], [-11.823, 15.127, 16.834], [-11.803, 15.991, 19.015], [-10.174, 17.464, 19.126], [-10.15, 18.279, 16.995], [-11.714, 19.845, 16.901], [-8.446, 6.955, 18.994], [-6.801, 8.405, 18.95], [-6.732, 9.254, 16.81], [-8.398, 10.74, 16.799], [-8.426, 11.506, 19.015], [-6.845, 13.021, 19.012], [-6.893, 13.796, 16.795], [-8.564, 15.285, 16.867], [-8.533, 15.99, 19.053], [-6.851, 17.421, 19.105], [-6.856, 18.217, 16.981], [-8.482, 19.723, 16.902], [-0.738, 10.729, 14.226], [-3.309, 9.688, 14.242], [-0.959, 7.874, 14.224], [-6.003, 8.856, 14.286], [-3.555, 6.891, 14.185], [-1.365, 4.916, 14.208], [-8.575, 7.892, 14.21], [-6.187, 6.034, 14.235], [-4.012, 4.062, 14.297], [-2.029, 1.965, 14.282], [-0.127, -0.18, 14.28], [-11.216, 6.938, 14.332], [-8.855, 5.103, 14.224], [-6.693, 3.226, 14.259], [-4.727, 1.188, 14.213], [-2.815, -0.962, 14.256], [-11.452, 4.141, 14.185], [-9.236, 2.174, 14.28], [-7.252, 0.064, 14.218], [-5.346, -2.077, 14.292], [-11.948, 1.352, 14.265], [-9.98, -0.685, 14.29], [-8.067, -2.822, 14.242], [-12.531, -1.761, 14.212], [-10.625, -3.895, 14.213], [-12.621, 7.522, 11.853], [-2.104, 11.191, 11.853], [0.0, 9.173, 11.853], [-4.733, 10.274, 11.853], [-2.629, 8.256, 11.853], [-0.526, 6.238, 11.853], [-7.362, 9.356, 11.853], [-5.259, 7.338, 11.853], [-3.155, 5.32, 11.853], [-1.052, 3.302, 11.853], [-12.095, -3.302, 11.853], [-9.991, 8.439, 11.853], [-7.888, 6.421, 11.853], [-5.784, 4.403, 11.853], [-3.681, 2.385, 11.853], [-1.578, 0.367, 11.853], [-10.517, 5.504, 11.853], [-8.414, 3.486, 11.853], [-6.31, 1.468, 11.853], [-4.207, -0.55, 11.853], [-11.043, 2.568, 11.853], [-8.94, 0.55, 11.853], [-6.836, -1.468, 11.853], [-11.569, -0.367, 11.853], [-9.466, -2.385, 11.853], [-11.569, 8.806, 9.491], [-1.052, 12.475, 9.491], [-12.095, 5.871, 9.491], [-3.681, 11.558, 9.491], [-1.578, 9.54, 9.491], [-12.621, 2.935, 9.491], [-6.31, 10.641, 9.491], [-4.207, 8.623, 9.491], [-2.104, 6.605, 9.491], [-13.147, 0.0, 9.491], [-11.043, -2.018, 9.491], [-8.94, 9.724, 9.491], [-6.836, 7.705, 9.491], [-4.733, 5.687, 9.491], [-2.629, 3.669, 9.491], [-0.526, 1.651, 9.491], [-9.466, 6.788, 9.491], [-7.362, 4.77, 9.491], [-5.259, 2.752, 9.491], [-3.155, 0.734, 9.491], [-9.991, 3.853, 9.491], [-7.888, 1.835, 9.491], [-5.784, -0.184, 9.491], [-10.517, 0.917, 9.491], [-8.414, -1.101, 9.491], [-10.517, -3.669, 7.086], [0.0, 0.0, 7.086], [-11.043, 7.155, 7.086], [-2.629, -0.917, 7.086], [-0.526, 10.824, 7.086], [-11.569, 4.22, 7.086], [-5.259, -1.835, 7.086], [-3.155, 9.907, 7.086], [-1.052, 7.889, 7.086], [-12.095, 1.284, 7.086], [-9.991, -0.734, 7.086], [-7.888, -2.752, 7.086], [-5.784, 8.99, 7.086], [-3.681, 6.972, 7.086], [-1.578, 4.954, 7.086], [-12.621, -1.651, 7.086], [-8.414, 8.072, 7.086], [-6.31, 6.054, 7.086], [-4.207, 4.036, 7.086], [-2.104, 2.018, 7.086], [-8.94, 5.137, 7.086], [-6.836, 3.119, 7.086], [-4.733, 1.101, 7.086], [-9.466, 2.202, 7.086], [-7.362, 0.184, 7.086]]}}, {"contact_thickness": "5 planes", "contact_strains": [0.0376, -0.0419], "area_A2": 180.89, "weight": 0.5, "values": {"electron_barrier_eV": 0.586, "hole_barrier_eV": 0.931, "work_function_of_slab_underside_eV": 5.256, "vacuum_level_change_on_adding_sheet_eV": -0.526, "rigid_work_of_separation_J_per_m2": 0.892, "spacing_between_outer_planes_A": 2.641}, "largest_force_eV_per_A": 0.025, "structure_from_learned_potential": {"cell_A": [[0.0, 13.76, 0.0], [-13.147, -4.587, 0.0], [0.0, 0.0, 28.564]], "symbols": ["P", "P", "P", "P", "P", "P", "P", "P", "P", "P", "P", "P", "P", "P", "P", "P", "P", "P", "P", "P", "P", "P", "P", "P", "P", "P", "P", "P", "P", "P", "P", "P", "P", "P", "P", "P", "P", "P", "P", "P", "P", "P", "P", "P", "P", "P", "P", "P", "Au", "Au", "Au", "Au", "Au", "Au", "Au", "Au", "Au", "Au", "Au", "Au", "Au", "Au", "Au", "Au", "Au", "Au", "Au", "Au", "Au", "Au", "Au", "Au", "Au", "Au", "Au", "Au", "Au", "Au", "Au", "Au", "Au", "Au", "Au", "Au", "Au", "Au", "Au", "Au", "Au", "Au", "Au", "Au", "Au", "Au", "Au", "Au", "Au", "Au", "Au", "Au", "Au", "Au", "Au", "Au", "Au", "Au", "Au", "Au", "Au", "Au", "Au", "Au", "Au", "Au", "Au", "Au", "Au", "Au", "Au", "Au", "Au", "Au", "Au", "Au", "Au", "Au", "Au", "Au", "Au", "Au", "Au", "Au", "Au", "Au", "Au", "Au", "Au", "Au", "Au", "Au", "Au", "Au", "Au", "Au", "Au", "Au", "Au", "Au", "Au", "Au", "Au", "Au", "Au", "Au", "Au", "Au", "Au", "Au", "Au", "Au", "Au", "Au", "Au", "Au", "Au", "Au", "Au", "Au", "Au", "Au", "Au", "Au", "Au"], "positions_A": [[-17.019, 9.782, 21.53], [-15.345, 11.214, 21.424], [-15.368, 11.983, 19.298], [-17.061, 13.404, 19.248], [-17.026, 14.332, 21.373], [-15.407, 15.798, 21.496], [-15.345, 16.646, 19.39], [-16.943, 18.167, 19.316], [-16.955, 19.056, 21.415], [-15.319, 20.506, 21.407], [-15.366, 21.337, 19.253], [-17.009, 22.837, 19.388], [-13.676, 9.79, 21.385], [-12.102, 11.302, 21.374], [-12.136, 12.114, 19.216], [-13.811, 13.572, 19.291], [-13.769, 14.338, 21.438], [-12.096, 15.765, 21.498], [-12.092, 16.628, 19.411], [-13.709, 18.143, 19.388], [-13.694, 19.041, 21.481], [-12.028, 20.474, 21.431], [-11.977, 21.267, 19.295], [-13.646, 22.73, 19.231], [-10.435, 9.874, 21.437], [-8.755, 11.302, 21.508], [-8.759, 12.007, 19.367], [-10.411, 13.499, 19.25], [-10.456, 14.313, 21.415], [-8.837, 15.783, 21.402], [-8.847, 16.661, 19.299], [-10.477, 18.148, 19.353], [-10.394, 19.017, 21.462], [-8.775, 20.482, 21.363], [-8.726, 21.429, 19.246], [-10.418, 22.854, 19.316], [-7.09, 9.844, 21.564], [-5.462, 11.321, 21.411], [-5.466, 12.133, 19.273], [-7.163, 13.549, 19.273], [-7.176, 14.352, 21.412], [-5.544, 15.825, 21.557], [-5.578, 16.548, 19.418], [-7.155, 18.108, 19.312], [-7.171, 19.004, 21.408], [-5.481, 20.401, 21.4], [-5.494, 21.309, 19.312], [-7.063, 22.87, 19.425], [-0.677, 10.653, 16.745], [-3.322, 9.735, 16.868], [-1.01, 7.843, 16.696], [-5.984, 8.924, 16.689], [-3.619, 6.926, 16.681], [-1.325, 4.97, 16.79], [-8.541, 7.859, 16.719], [-6.264, 6.037, 16.811], [-4.055, 4.167, 16.736], [-2.063, 2.116, 16.8], [-0.158, -0.009, 16.723], [-11.246, 7.042, 16.778], [-8.875, 5.082, 16.685], [-6.603, 3.098, 16.676], [-4.593, 1.016, 16.729], [-2.704, -1.127, 16.68], [-11.51, 4.231, 16.71], [-9.261, 2.266, 16.834], [-7.259, 0.215, 16.774], [-5.359, -1.99, 16.767], [-11.924, 1.424, 16.772], [-9.952, -0.596, 16.685], [-8.041, -2.742, 16.743], [-12.465, -1.771, 16.701], [-10.56, -3.88, 16.821], [-12.621, 7.522, 14.323], [-2.104, 11.191, 14.323], [0.0, 9.173, 14.323], [-4.733, 10.274, 14.323], [-2.629, 8.256, 14.323], [-0.526, 6.238, 14.323], [-7.362, 9.356, 14.323], [-5.259, 7.338, 14.323], [-3.155, 5.32, 14.323], [-1.052, 3.302, 14.323], [-12.095, -3.302, 14.323], [-9.991, 8.439, 14.323], [-7.888, 6.421, 14.323], [-5.784, 4.403, 14.323], [-3.681, 2.385, 14.323], [-1.578, 0.367, 14.323], [-10.517, 5.504, 14.323], [-8.414, 3.486, 14.323], [-6.31, 1.468, 14.323], [-4.207, -0.55, 14.323], [-11.043, 2.568, 14.323], [-8.94, 0.55, 14.323], [-6.836, -1.468, 14.323], [-11.569, -0.367, 14.323], [-9.466, -2.385, 14.323], [-11.569, 8.806, 11.905], [-1.052, 12.475, 11.905], [-12.095, 5.871, 11.905], [-3.681, 11.558, 11.905], [-1.578, 9.54, 11.905], [-12.621, 2.935, 11.905], [-6.31, 10.641, 11.905], [-4.207, 8.623, 11.905], [-2.104, 6.605, 11.905], [-13.147, 0.0, 11.905], [-11.043, -2.018, 11.905], [-8.94, 9.724, 11.905], [-6.836, 7.705, 11.905], [-4.733, 5.687, 11.905], [-2.629, 3.669, 11.905], [-0.526, 1.651, 11.905], [-9.466, 6.788, 11.905], [-7.362, 4.77, 11.905], [-5.259, 2.752, 11.905], [-3.155, 0.734, 11.905], [-9.991, 3.853, 11.905], [-7.888, 1.835, 11.905], [-5.784, -0.184, 11.905], [-10.517, 0.917, 11.905], [-8.414, -1.101, 11.905], [-10.517, -3.669, 9.476], [0.0, 0.0, 9.476], [-11.043, 7.155, 9.476], [-2.629, -0.917, 9.476], [-0.526, 10.824, 9.476], [-11.569, 4.22, 9.476], [-5.259, -1.835, 9.476], [-3.155, 9.907, 9.476], [-1.052, 7.889, 9.476], [-12.095, 1.284, 9.476], [-9.991, -0.734, 9.476], [-7.888, -2.752, 9.476], [-5.784, 8.99, 9.476], [-3.681, 6.972, 9.476], [-1.578, 4.954, 9.476], [-12.621, -1.651, 9.476], [-8.414, 8.072, 9.476], [-6.31, 6.054, 9.476], [-4.207, 4.036, 9.476], [-2.104, 2.018, 9.476], [-8.94, 5.137, 9.476], [-6.836, 3.119, 9.476], [-4.733, 1.101, 9.476], [-9.466, 2.202, 9.476], [-7.362, 0.184, 9.476], [-9.466, -2.385, 7.0], [-12.095, -3.302, 7.0], [-9.991, 8.439, 7.0], [-1.578, 0.367, 7.0], [-12.621, 7.522, 7.0], [-10.517, 5.504, 7.0], [-4.207, -0.55, 7.0], [-2.104, 11.191, 7.0], [0.0, 9.173, 7.0], [-11.043, 2.568, 7.0], [-8.94, 0.55, 7.0], [-6.836, -1.468, 7.0], [-4.733, 10.274, 7.0], [-2.629, 8.256, 7.0], [-0.526, 6.238, 7.0], [-11.569, -0.367, 7.0], [-7.362, 9.356, 7.0], [-5.259, 7.338, 7.0], [-3.155, 5.32, 7.0], [-1.052, 3.302, 7.0], [-7.888, 6.421, 7.0], [-5.784, 4.403, 7.0], [-3.681, 2.385, 7.0], [-8.414, 3.486, 7.0], [-6.31, 1.468, 7.0]]}, "structure_after_dft": {"cell_A": [[0.0, 13.76, 0.0], [-13.147, -4.587, 0.0], [0.0, 0.0, 28.564]], "symbols": ["P", "P", "P", "P", "P", "P", "P", "P", "P", "P", "P", "P", "P", "P", "P", "P", "P", "P", "P", "P", "P", "P", "P", "P", "P", "P", "P", "P", "P", "P", "P", "P", "P", "P", "P", "P", "P", "P", "P", "P", "P", "P", "P", "P", "P", "P", "P", "P", "Au", "Au", "Au", "Au", "Au", "Au", "Au", "Au", "Au", "Au", "Au", "Au", "Au", "Au", "Au", "Au", "Au", "Au", "Au", "Au", "Au", "Au", "Au", "Au", "Au", "Au", "Au", "Au", "Au", "Au", "Au", "Au", "Au", "Au", "Au", "Au", "Au", "Au", "Au", "Au", "Au", "Au", "Au", "Au", "Au", "Au", "Au", "Au", "Au", "Au", "Au", "Au", "Au", "Au", "Au", "Au", "Au", "Au", "Au", "Au", "Au", "Au", "Au", "Au", "Au", "Au", "Au", "Au", "Au", "Au", "Au", "Au", "Au", "Au", "Au", "Au", "Au", "Au", "Au", "Au", "Au", "Au", "Au", "Au", "Au", "Au", "Au", "Au", "Au", "Au", "Au", "Au", "Au", "Au", "Au", "Au", "Au", "Au", "Au", "Au", "Au", "Au", "Au", "Au", "Au", "Au", "Au", "Au", "Au", "Au", "Au", "Au", "Au", "Au", "Au", "Au", "Au", "Au", "Au", "Au", "Au", "Au", "Au", "Au", "Au"], "positions_A": [[-17.02, 9.781, 21.492], [-15.347, 11.224, 21.437], [-15.372, 11.968, 19.27], [-17.06, 13.427, 19.235], [-17.026, 14.314, 21.414], [-15.399, 15.786, 21.511], [-15.346, 16.652, 19.394], [-16.946, 18.183, 19.326], [-16.955, 19.059, 21.456], [-15.325, 20.526, 21.409], [-15.364, 21.355, 19.216], [-17.017, 22.852, 19.326], [-13.68, 9.787, 21.402], [-12.098, 11.3, 21.405], [-12.138, 12.088, 19.199], [-13.809, 13.578, 19.258], [-13.767, 14.31, 21.444], [-12.095, 15.747, 21.524], [-12.096, 16.617, 19.423], [-13.706, 18.134, 19.398], [-13.693, 19.063, 21.489], [-12.027, 20.5, 21.414], [-11.972, 21.272, 19.243], [-13.642, 22.76, 19.195], [-10.432, 9.861, 21.446], [-8.757, 11.303, 21.494], [-8.757, 11.99, 19.325], [-10.411, 13.487, 19.226], [-10.449, 14.292, 21.427], [-8.83, 15.773, 21.452], [-8.841, 16.626, 19.307], [-10.477, 18.125, 19.349], [-10.402, 19.023, 21.462], [-8.779, 20.496, 21.396], [-8.726, 21.417, 19.233], [-10.409, 22.881, 19.28], [-7.082, 9.854, 21.534], [-5.456, 11.338, 21.431], [-5.462, 12.117, 19.236], [-7.168, 13.555, 19.236], [-7.176, 14.329, 21.431], [-5.551, 15.815, 21.524], [-5.595, 16.578, 19.373], [-7.183, 18.125, 19.334], [-7.181, 19.001, 21.452], [-5.476, 20.398, 21.461], [-5.471, 21.286, 19.345], [-7.042, 22.845, 19.388], [-0.669, 10.601, 16.633], [-3.32, 9.695, 16.744], [-1.005, 7.81, 16.634], [-5.975, 8.872, 16.63], [-3.623, 6.901, 16.593], [-1.336, 4.94, 16.696], [-8.557, 7.849, 16.664], [-6.263, 5.996, 16.632], [-4.048, 4.115, 16.662], [-2.061, 2.103, 16.7], [-0.151, -0.041, 16.641], [-11.258, 7.021, 16.701], [-8.873, 5.058, 16.59], [-6.6, 3.061, 16.621], [-4.585, 0.973, 16.636], [-2.69, -1.167, 16.624], [-11.501, 4.176, 16.641], [-9.27, 2.25, 16.736], [-7.256, 0.163, 16.685], [-5.364, -1.996, 16.692], [-11.925, 1.363, 16.64], [-9.931, -0.652, 16.619], [-8.029, -2.805, 16.641], [-12.473, -1.75, 16.634], [-10.57, -3.899, 16.704], [-12.621, 7.522, 14.26], [-2.104, 11.191, 14.26], [0.0, 9.173, 14.26], [-4.733, 10.274, 14.26], [-2.629, 8.256, 14.26], [-0.526, 6.238, 14.26], [-7.362, 9.356, 14.26], [-5.259, 7.338, 14.26], [-3.155, 5.32, 14.26], [-1.052, 3.302, 14.26], [-12.095, -3.302, 14.26], [-9.991, 8.439, 14.26], [-7.888, 6.421, 14.26], [-5.784, 4.403, 14.26], [-3.681, 2.385, 14.26], [-1.578, 0.367, 14.26], [-10.517, 5.504, 14.26], [-8.414, 3.486, 14.26], [-6.31, 1.468, 14.26], [-4.207, -0.55, 14.26], [-11.043, 2.568, 14.26], [-8.94, 0.55, 14.26], [-6.836, -1.468, 14.26], [-11.569, -0.367, 14.26], [-9.466, -2.385, 14.26], [-11.569, 8.806, 11.892], [-1.052, 12.475, 11.892], [-12.095, 5.871, 11.892], [-3.681, 11.558, 11.892], [-1.578, 9.54, 11.892], [-12.621, 2.935, 11.892], [-6.31, 10.641, 11.892], [-4.207, 8.623, 11.892], [-2.104, 6.605, 11.892], [-13.147, 0.0, 11.892], [-11.043, -2.018, 11.892], [-8.94, 9.724, 11.892], [-6.836, 7.705, 11.892], [-4.733, 5.687, 11.892], [-2.629, 3.669, 11.892], [-0.526, 1.651, 11.892], [-9.466, 6.788, 11.892], [-7.362, 4.77, 11.892], [-5.259, 2.752, 11.892], [-3.155, 0.734, 11.892], [-9.991, 3.853, 11.892], [-7.888, 1.835, 11.892], [-5.784, -0.184, 11.892], [-10.517, 0.917, 11.892], [-8.414, -1.101, 11.892], [-10.517, -3.669, 9.53], [0.0, 0.0, 9.53], [-11.043, 7.155, 9.53], [-2.629, -0.917, 9.53], [-0.526, 10.824, 9.53], [-11.569, 4.22, 9.53], [-5.259, -1.835, 9.53], [-3.155, 9.907, 9.53], [-1.052, 7.889, 9.53], [-12.095, 1.284, 9.53], [-9.991, -0.734, 9.53], [-7.888, -2.752, 9.53], [-5.784, 8.99, 9.53], [-3.681, 6.972, 9.53], [-1.578, 4.954, 9.53], [-12.621, -1.651, 9.53], [-8.414, 8.072, 9.53], [-6.31, 6.054, 9.53], [-4.207, 4.036, 9.53], [-2.104, 2.018, 9.53], [-8.94, 5.137, 9.53], [-6.836, 3.119, 9.53], [-4.733, 1.101, 9.53], [-9.466, 2.202, 9.53], [-7.362, 0.184, 9.53], [-9.466, -2.385, 7.126], [-12.095, -3.302, 7.126], [-9.991, 8.439, 7.126], [-1.578, 0.367, 7.126], [-12.621, 7.522, 7.126], [-10.517, 5.504, 7.126], [-4.207, -0.55, 7.126], [-2.104, 11.191, 7.126], [0.0, 9.173, 7.126], [-11.043, 2.568, 7.126], [-8.94, 0.55, 7.126], [-6.836, -1.468, 7.126], [-4.733, 10.274, 7.126], [-2.629, 8.256, 7.126], [-0.526, 6.238, 7.126], [-11.569, -0.367, 7.126], [-7.362, 9.356, 7.126], [-5.259, 7.338, 7.126], [-3.155, 5.32, 7.126], [-1.052, 3.302, 7.126], [-7.888, 6.421, 7.126], [-5.784, 4.403, 7.126], [-3.681, 2.385, 7.126], [-8.414, 3.486, 7.126], [-6.31, 1.468, 7.126]]}}], "notes_on_the_results": {"known_limit": "For monolayer phosphorene on Au(111), the barriers depend on where in the sheet its HSE06 edges are lined up. If r²SCAN+rVV10's potential is read at the face that is away from the contact, in place of the innermost atoms, the electron barrier is about 0.14 eV higher, and the hole barrier as much lower, which is 9% of the sheet's gap. Which reading is the better is untested here, so that is an uncertainty, and not a correction. Both come from the same runs of our DFT code, and differ because the contact doesn't shift the potential evenly through the sheet.", "notes": ["some of the sheet's atoms lie about a bond's length from the contact's, so mixed states may lie in its gap"]}, "run_times": ["starting structure from the learned potential PET-MAD, 2 runs (148 to 173 atoms): 77 to 87 s each on 16 vCPUs (AMD EPYC).", "r²SCAN+rVV10 relaxation in our DFT code, 2 runs (148 to 173 atoms): 832 to 1,715 s each on 60 vCPUs (AMD EPYC).", "r²SCAN+rVV10 single point in our DFT code, 2 runs (148 to 173 atoms): 163 to 287 s each on 60 vCPUs (AMD EPYC).", "r²SCAN+rVV10 single points on the whole and its two parts in our DFT code, 2 runs (148 to 173 atoms): 320 to 344 s each on 60 vCPUs (AMD EPYC)."]}